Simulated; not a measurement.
{"formula": "BaMn2O(PO4)2", "space_group": "C2", "property": "lattice thermal conductivity", "of": {"temperature_K": 600}, "method": {"name": "the phonons' Boltzmann equation with three-phonon, four-phonon and isotope scattering but none by spins, and wave-like tunnelling between branches, on forces from r²SCAN+U", "program": "The DFT code, phono3py 4.13 and FourPhonon 1.3, with our own scripts for the force constants", "known_error": "In our test of r²SCAN near 300 K on 7 crystals with such strongly damped phonons, it was typically a factor of 1.4 from the measured value, and mostly too low. None of those was a metal or a magnet, or held hydrogen."}, "notes": ["The crystal is taken as perfectly ordered, and any mixing of its elements on one kind of site, as in a solid solution, would usually lower the conductivity, and greatly if their masses differ widely.", "The conductivity is a mean over directions, for the perfect lattice as it is at 0 K, whether or not that survives to this temperature.", "The force constants were fitted to the forces in 142 randomly displaced supercells, with Born charges found by perturbation theory with PBEsol+U, on the crystal as relaxed in that, with a U of 3.9 eV on Mn.", "The forces are those of the ferromagnetic state that was calculated, at 0 K. Heat that the spins carry is left out, and so is their scattering of phonons. That scattering would lower the lattice's part, above all where the spins are disordered. In our test at 300 K, MnF₂, MnO and MnTe, and NiO and Fe₂O₃ with a U, came out at 0.7 to 1.4 times their measured conductivities, but Cr₂O₃ at 3.4 times.", "The strongest bonds set the cubic forces' share, which says little of a loosely held atom.", "The carriers' medians are weighted by the heat that each mode carries, and that of the free path needn't be the product of the other two. These medians follow whichever modes still carry the heat, so more scattering can raise them.", "The carriers' speed along a direction is only its part that way, and the figures that name no direction are of the mean.", "Branches are counted from the lowest at each wavevector.", "The phonons' mesh has 550 wavevectors, and a listed mode's share of the heat is that of all its equivalent wavevectors together. The modes nearest Γ also stand for the longer waves that the mesh misses, so their shares, and those of the lowest frequencies, depend on the mesh. The four-phonon rates are sampled at random, so the lifetime and share of a mode that is scattered mostly that way can be far off.", "Tunnelling between branches is in the conductivity, and is left out of the shares of the heat and of the medians.", "The grains' walls are taken to scatter every phonon. The values by axis within one grain have the bulk crystal's tunnelling.", "An element's sites are numbered in the order in which the structure lists them.", "The heat capacity and the diffusivity too are the vibrations' alone.", "Wavevectors q are in the reciprocal axes of the conventional cell.", "The remaining notes are on the crystal's structure and ground state.", "In our tests on oxides, the gap in r²SCAN with a U missed measured ones by 0.5 eV on average, and was about as often too wide as too narrow.", "r²SCAN+U can choose the wrong magnetic order, or give one to a crystal that really has none."], "caution": "Some of these results are doubtful; see the notes after them.", "values": {"conductivity_W_per_m_K": 1.5, "conductivity_by_axis_W_per_m_K": {"a": 2.2, "b": 1.4, "c": 0.8}, "principal_conductivities_W_per_m_K": [0.75, 1.4, 2.2], "isotopically_pure_conductivity_W_per_m_K": 1.5, "conductivity_in_100_nm_grains_W_per_m_K": 1.4, "conductivity_by_axis_within_one_100_nm_grain_W_per_m_K": {"a": 2.1, "b": 1.3, "c": 0.74}, "frequency_below_which_heat_is_carried_in_100_nm_grains_cm-1": {"50%": 61, "90%": 198}, "percent_of_heat_by_the_lowest_three_branches_in_100_nm_grains": 66, "lattice_thermal_diffusivity_mm2_per_s": 0.54, "isochoric_heat_capacity_MJ_per_m3_K": 2.73, "heat_carriers": {"median_free_path_nm": 5.3, "median_speed_km_per_s": 2.5, "median_lifetime_ps": 2.4, "percent_of_heat_capacity_that_carries_half_the_heat": 1.1}, "heat_carriers_along_the_best_direction": {"median_speed_km_per_s": 2.1, "median_lifetime_ps": 1.9, "percent_of_heat_capacity_that_carries_half_the_heat": 0.96}, "heat_carriers_along_the_worst_direction": {"median_speed_km_per_s": 1.4, "median_lifetime_ps": 2.8, "percent_of_heat_capacity_that_carries_half_the_heat": 0.37}, "frequency_below_which_heat_is_carried_cm-1": {"50%": 56, "90%": 178}, "percent_of_heat_by_frequency_cm-1": {"0 to 50": 42, "50 to 100": 32, "100 to 150": 13, "150 to 200": 5, "200 to 250": 3, "250 to 300": 1, "300 to 350": 1, "over 350": 4}, "percent_of_heat_by_branch": {"1": 25, "2": 24, "3": 20, "4": 3, "5": 4, "6": 3, "7 to 42": 21}, "modes_that_carry_the_most_heat": [{"branch": 3, "at": "q = (0, 1/11, 0)", "equivalent_wavevectors": 2, "frequency_cm-1": 32, "speed_km_per_s": 5.0, "lifetime_ps": 13, "percent_of_heat": 3.8}, {"branch": 3, "at": "q = (1/5, 0, 0)", "equivalent_wavevectors": 2, "frequency_cm-1": 47, "speed_km_per_s": 6.0, "lifetime_ps": 4.3, "percent_of_heat": 2.4}, {"branch": 3, "at": "q = (0, 0, 1/5)", "equivalent_wavevectors": 2, "frequency_cm-1": 30, "speed_km_per_s": 5.0, "lifetime_ps": 4.9, "percent_of_heat": 2.0}, {"branch": 3, "at": "q = (1/5, 1/11, 0)", "equivalent_wavevectors": 4, "frequency_cm-1": 56, "speed_km_per_s": 4.8, "lifetime_ps": 3.3, "percent_of_heat": 1.9}, {"branch": 2, "at": "q = (0, 1/11, 1/5)", "equivalent_wavevectors": 4, "frequency_cm-1": 33, "speed_km_per_s": 3.8, "lifetime_ps": 5.0, "percent_of_heat": 1.9}, {"branch": 1, "at": "q = (0, 1/11, 0)", "equivalent_wavevectors": 2, "frequency_cm-1": 13, "speed_km_per_s": 2.8, "lifetime_ps": 21, "percent_of_heat": 1.9}, {"branch": 1, "at": "q = (1/5, 1/11, 0)", "equivalent_wavevectors": 4, "frequency_cm-1": 25, "speed_km_per_s": 2.6, "lifetime_ps": 11, "percent_of_heat": 1.8}, {"branch": 2, "at": "q = (1/5, 1/11, −1/5)", "equivalent_wavevectors": 4, "frequency_cm-1": 36, "speed_km_per_s": 3.0, "lifetime_ps": 7.5, "percent_of_heat": 1.6}], "heat_capacity_weighted_anharmonic_linewidth_percent_of_frequency": 5.0, "cubic_forces_at_classical_thermal_displacements_percent_of_harmonic": 19, "four_phonon_percent_of_heat_carrying_phonons_scattering": 25, "tunnelling_percent_of_conductivity": 31}, "structure": {"cell": {"a": 8.942, "b": 4.941, "c": 8.478, "beta": 94.84}, "sites": [["Ba", "2a", 0, 0, 0], ["Mn", "4c", 0.1456, 0.4986, 0.6187], ["P", "4c", 0.1659, 0.4821, 0.2549], ["O", "2b", 0, 0.6779, 0.5], ["O", "4c", 0.0061, 0.4435, 0.7853], ["O", "4c", 0.2126, 0.3465, 0.4185], ["O", "4c", 0.2009, 0.787, 0.2568], ["O", "4c", 0.2527, 0.8309, 0.8671]], "relaxed_in": "r²SCAN+U (U = 1.7 eV on Mn)", "starting_structure": "a calculated one from the Materials Project"}, "ground_state": {"method": "r²SCAN+U", "program": "dft", "energy_above_hull_meV_per_atom": 30, "magnetic_order": "ferromagnetic", "kind_of_order_is_decided_in_this_method": false}, "notes_on_the_results": {"notes": ["The direction of the lowest principal value lies 5° from the normal to a and b.", "The conductivity would be 26% higher without four-phonon scattering, and 1% lower in the relaxation-time approximation.", "Our own correction for the longest sound waves, which phono3py's mesh samples poorly, gives 9% of the conductivity.", "Tunnelling isn't calculated again for the mean values without four-phonon scattering, with one isotope of each element and in grains, but is held at 0.45 W/(m K).", "By the fitted force constants, the lowest optical mode at Γ is 80 cm⁻¹, with 48% of its kinetic energy on O (25% on O5), 29% on Mn and 17% on Ba; and the lowest mode of the waves that double the cell, at q = (1/2, 1/2, 0), is 41 cm⁻¹, with 44% of its kinetic energy on O (16% on O2 and 11% on O4), 32% on Mn and 16% on Ba.", "At 600 K its phonons are strongly damped. Heat then also shifts their frequencies, which is left out, and can change the value by a third or more.", "A separate calculation of its harmonic spectrum, by frozen waves, found no imaginary mode at its own wavevectors.", "The remaining notes are on the crystal's structure and ground state.", "The magnetic order is undecided, since the lowest states are too close to rank with confidence."]}, "run_times": {"this_property": ["Drawing of randomly displaced supercells: 2 s on 4 vCPUs (AMD EPYC).", "r²SCAN+U single point, 146 runs (spin-polarised): from 12 s (42 atoms, 2×2×2 k-mesh) to 1.7 min (70 atoms, 8 k-points) on 16 vCPUs, summing to 71 min.", "PBEsol+U single point, 4 runs (14 atoms, spin-polarised): from 11 s (30 k-points, light settings) to 15 s (48 k-points) on 4 vCPUs (AMD EPYC), summing to 52 s.", "PBEsol+U single point (14 atoms, 240 k-points, spin-polarised): 14 s on 16 vCPUs (AMD EPYC).", "PBEsol+U search for the lowest filling of the orbitals, 2 runs (14 atoms, 18 k-points, spin-polarised, light settings): 9 s each on 4 vCPUs (AMD EPYC).", "PBEsol+U relaxation (14 atoms, 48 k-points, spin-polarised, 7 steps): 16 s on 16 vCPUs (AMD EPYC).", "PBEsol+U single point with band energies, 3 runs (14 atoms, 240 k-points, spin-polarised): from 15 s (bands at 21 k-points) to 32 s (bands at 107 k-points) on 16 vCPUs (AMD EPYC), summing to 64 s.", "PBEsol+U DFPT permittivity and Born charges with their ground state (14 atoms, 120 k-points, 240-point k-mesh for the field's response in a reduced basis, 336-point k-mesh for the sum of the electric susceptibility, spin-polarised): 4.2 min on 16 vCPUs (AMD EPYC).", "phono3py and FourPhonon, phonon Boltzmann transport with three-phonon scattering and randomly sampled four-phonon processes, after a fit of force constants to given forces (14 atoms, 550 three-phonon q-points): 6.8 min on 16 vCPUs (Intel Xeon).", "Together these used 22 vCPU-hours."]}}